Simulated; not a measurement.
{"formula": "SrYCuTe2Se", "space_group": "Cmcm", "property": "quasiparticle band gap", "method": {"name": "G₀W₀ from r²SCAN with the DFT code's correction for the incomplete basis, without phonons or spin–orbit coupling, but for the values that name the coupling", "program": "The DFT code, with the basis correction from", "known_error": "In our tests on 40 compounds of Cu, G₀W₀ from r²SCAN with the basis correction and the self-energy's diagonal alone missed 26 measured band gaps by 0.3 eV on average (by 14% in the median) and by 0.8 at worst, and was too wide in 6 and too narrow in 20. It lay from 0.19 eV below to 0.78 eV above the 14 measured optical gaps, which excitons can lower, and differed from them by 7% in the median. Spin–orbit coupling was included in those tests."}, "notes": ["For the gap with spin–orbit coupling, each band edge is moved as the coupling moves it in r²SCAN.", "Coordinates of k are in the reciprocal axes of the conventional cell."], "values": {"band_gap_eV": 1.68, "gap_type": "indirect", "valence_top_at": "Γ", "conduction_bottom_at": "zone-boundary point k = (0, 1, 0)", "least_direct_gap_eV": 2.04, "least_direct_gap_at": "zone-boundary point k = (0, 1, 0)", "numerical_error_eV": 0.25, "quasiparticle_weight_at_valence_top": 0.76, "quasiparticle_weight_at_conduction_bottom": 0.78, "gap_between_the_same_states_in_r²SCAN_eV": 0.93, "gap_between_the_same_states_with_bare_exchange_eV": 7.1, "band_gap_with_spin_orbit_eV": 1.52, "least_direct_gap_with_spin_orbit_eV": 1.93}, "structure": {"cell": {"a": 4.257, "b": 14.279, "c": 10.74}, "sites": [["Sr", "4c", 0, 0.2684, 0.25], ["Y", "4a", 0, 0, 0], ["Cu", "4c", 0, 0.5256, 0.25], ["Te", "8f", 0, 0.3551, 0.5647], ["Se", "4c", 0, 0.9302, 0.25]], "relaxed_in": "r²SCAN+rVV10", "starting_structure": "a calculated one from the Open Quantum Materials Database"}, "ground_state": {"method": "r²SCAN+rVV10", "program": "dft", "energy_above_hull_meV_per_atom": 8, "band_gap_eV": 0.88, "band_gap_with_spin_orbit_eV": 0.73, "magnetic_order": "none"}, "notes_on_the_results": {"notes": ["G₀W₀ starts from r²SCAN without rVV10, whose gap on this structure is 0.91 eV.", "On 48 k-points, with the screening and the empty bands cut off at 100 eV, G₀W₀'s gap is an unconverged 1.40 eV between the final edge states. Extrapolating the mesh, from 24 and 48 points, changes that by +0.01 eV. The DFT code's own correction for the incomplete basis, taken from two further runs on that finer mesh, one without it and one with it and with the program's own choice of bands and screening cutoff, changes it by +0.26 eV. The numerical error is about ±0.25 eV, mostly from the basis. The basis's share of that error isn't measured for this crystal, but is taken as 40% of the correction, and at least 0.25 eV.", "The compact d levels of Cu converge very slowly with the basis in GW, so where they form a band edge, the gap rests on the DFT code's correction for that basis, and may be off by a few tenths of an eV.", "As is usual, this G₀W₀ takes only the self-energy's diagonal, and linearises the quasiparticle equation. The weights Z are from the runs without the basis correction.", "The DFT code gives the quasiparticle levels and their correction for the basis, and our own scripts extrapolate them in k-points and interpolate them onto a denser mesh of k-points."]}, "run_times": {"this_property": ["G₀W₀@r²SCAN quasiparticle energies with their ground state (12 atoms, 24 k-points, 829 bands, 100 eV screening cutoff): 28 s on 16 vCPUs (AMD EPYC).", "G₀W₀@r²SCAN quasiparticle energies with their ground state (12 atoms, 48 k-points, 829 bands, 100 eV screening cutoff): 55 s on 60 vCPUs (Intel Xeon).", "r²SCAN+rVV10 single point with band energies (12 atoms, 80 k-points, bands at 11 k-points): 22 s on 4 vCPUs (Intel Xeon).", "G₀W₀@r²SCAN quasiparticle energies without the basis correction, with their ground state (12 atoms, 48 k-points, 829 bands, 100 eV screening cutoff): 7.9 min on 4 vCPUs (Intel Xeon).", "G₀W₀@r²SCAN quasiparticle energies with the basis correction, with their ground state (12 atoms, 48 k-points, 507 bands, 100 eV screening cutoff): 7.0 min on 4 vCPUs (Intel Xeon).", "r²SCAN single point, 2 runs (12 atoms): 12 s (48 k-points) and 23 s (144 k-points) on 4 vCPUs (AMD EPYC).", "r²SCAN single point with band energies (12 atoms, 80 k-points, bands at 99 k-points): 15 s on 16 vCPUs (AMD EPYC).", "r²SCAN single point with band energies (12 atoms, 80 k-points, bands at 8 k-points): 18 s on 4 vCPUs (AMD EPYC).", "r²SCAN+SOC single point with band energies (12 atoms, 81 k-points, with a search for the band edges over many further k-points): 15 s on 16 vCPUs (AMD EPYC).", "Together these used 2.3 vCPU-hours."]}}